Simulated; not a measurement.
{"title": "The residual resistivity of WSi2 (C11b) with W on sites of Si, 5.8 for each 100 of all its sites, which is 9% of its Si sites", "composition, at.%": {"W": 39.2, "Si": 60.8}, "the perfect crystal": "WSi2 (C11b), I4/mmm (139)", "series": ["The residual resistivity of WSi2 (C11b) with W on sites of Si", "The residual resistivity of WSi2 (C11b) with defects, about 6 for each 100 of all the crystal's sites", "The residual resistivity of silicides with the other element on sites of Si, about 6 for each 100 of all the crystal's sites"], "method": "The Kubo–Greenwood formula, summed by our own script on the levels and velocities of plane-wave PAW DFT in VASP 6.6.1, in r²SCAN, PBEsol and LDA, all on structures that PBEsol relaxed at 400 eV on 2×2×2 k-points. Each method has one self-consistent run on each cell, on 8 other inequivalent k-points, at 400 eV, with a Gaussian smearing of 0.1 eV and the PBE PAW datasets Si and W. The runs have no spin, and no moments were tried. A periodic cell conducts perfectly by itself, so each one's conductivity, as a mean over directions, was summed with an added scattering rate η of 0.1 to 0.5 eV (a Lorentzian's half width), and fitted to 1/(ρ + aη) + cη. The result is the cells' mean ρ, and the extrapolation is our own. The atoms are at rest, so it leaves out phonons, as well as grain boundaries, surfaces, spin–orbit coupling and localisation beyond the cell.", "structures found by": "Three supercells of different shapes each had 63 W and 126 Si sites. In each, 11 random Si atoms were replaced by W. Each cell was shaken and relaxed on the learned potential PET-MAD, and PBEsol then relaxed its atoms and its cell. The disorder is frozen in, and wasn't annealed. We didn't calculate whether the crystal would hold so much, or would hold it in this form, so a real film may instead have other defects, clusters or a second phase.", "our tests": "We compared about 680 of our results with about 3 defects for each 100 sites, in PBEsol, with the dilute limit by another method and program, which they needn't match exactly. In hosts with ample carriers, about 530 defects with no spin gave a median of 0.99 times that limit, with four fifths between 0.78 and 1.22 times, and all between 0.3 and 2.5. Another 70 weak scatterers, whose limit is under 5 µΩ·cm, gave 0.8 to 2.3 times, and 34 that were run with spin 0.2 to 1.9. In semimetals and other hosts with few carriers, 46 gave 0.1 to 3.3 times. That leaves out the cases that we call unresolved and ten whose guests lay in another place, and no larger amount was compared. The functionals share these errors, so their spread is no bound on them.", "lab check": "This method narrowly passed its lab check on crystals. r²SCAN (or PBEsol, for three with moments) was off by a factor of 1.32 on average, where our limit for passing is 1.35, against the measured residual resistivities of 21 crystals with 2 to 26% of vacancies or solutes. It gave 0.6 to 1.3 times the measured value, but 3.5 times for one nitride whose perfect crystal is unstable. It put in the right order all ten pairs that differ only in amount, and whose measured values differ by over 20%. None had interstitials or exchanged atoms, and none was of NiAl, TiN, Ru, Mo, Rh or Ir.", "doubts": ["Spin–orbit coupling, which these values lack, raised the resistivity of a lone defect of their sort by 29% in our other runs.", "Some of these results are doubtful; see the notes after them."], "results": {"r²SCAN": {"the residual resistivity, in µΩ·cm": 360, "the same from each cell alone, µΩ·cm": [381, 387, 310], "the same from η of 0.2 to 0.6 eV, µΩ·cm": 374, "the same for the perfect crystal, which should give zero, µΩ·cm": 1.3, "states at the Fermi level, per eV and atom": 0.22, "the perfect crystal's states there": 0.069}, "PBEsol": {"the residual resistivity, in µΩ·cm": 331, "the same from each cell alone, µΩ·cm": [341, 350, 301], "the same from η of 0.2 to 0.6 eV, µΩ·cm": 338, "the same for the perfect crystal, which should give zero, µΩ·cm": 1.2, "states at the Fermi level, per eV and atom": 0.25, "the perfect crystal's states there": 0.073}, "LDA": {"the residual resistivity, in µΩ·cm": 327, "the same from each cell alone, µΩ·cm": [337, 347, 299], "the same from η of 0.2 to 0.6 eV, µΩ·cm": 334, "the same for the perfect crystal, which should give zero, µΩ·cm": 1.2, "states at the Fermi level, per eV and atom": 0.25, "the perfect crystal's states there": 0.074}}, "the methods' range, as % of their mean": 10, "the resistivity over the number of defects for each 100 of all the sites, µΩ·cm": {"r²SCAN": 62, "PBEsol": 57, "LDA": 56}, "each element's rough share of the states at the Fermi level within the atoms' spheres, in r²SCAN, %": {"W": 86, "Si": 14}, "the relaxed cells, in PBEsol": {"density, g/cm³": 10.8, "the perfect crystal's density, g/cm³": 9.95, "swelling over the perfect crystal with as many sites, % by volume (unsure by 0.5 points or more)": 2.6, "the largest principal strain of any cell against the perfect crystal, at equal volumes, % (unsure by up to 2 points)": 1.3, "rms move of the atoms from their sites, Å": 0.13, "shortest and typical distance from an atom of the first element to the nearest of the second, Å": {"W–W": [2.48, 2.74], "W–Si": [2.39, 2.58], "Si–Si": [2.41, 2.6]}}, "the first cell": {"vectors, Å": [[-11.219, 4.807, 3.985], [6.421, 9.634, 7.973], [1.608, 8.037, -11.972]], "atoms, Å": [["Si", 1.61, 8.05, -9.35], ["Si", 1.69, 7.98, -6.69], ["Si", -1.53, 11.27, -9.26], ["Si", -1.63, 11.22, -6.7], ["Si", -1.52, 4.94, -1.29], ["Si", -1.58, 4.84, 1.35], ["Si", 0.06, 6.45, -5.38], ["Si", 0.01, 3.23, 2.67], ["Si", 1.62, 11.24, -6.69], ["Si", 1.56, 4.89, -1.29], ["Si", 1.62, 4.82, 1.36], ["Si", -6.35, 12.84, -5.33], ["Si", -6.49, 12.97, -2.64], ["Si", -6.43, 6.43, 2.7], ["Si", -6.4, 6.45, 5.3], ["Si", -4.93, 8.0, -1.23], ["Si", -4.78, 7.99, 1.45], ["Si", -3.26, 9.51, -2.75], ["Si", -3.21, 12.81, -2.65], ["Si", -3.18, 6.44, 2.71], ["Si", -1.65, 14.39, -6.63], ["Si", -1.6, 8.02, 1.35], ["Si", 0.03, 9.65, -5.42], ["Si", 0.03, 9.54, -2.8], ["Si", -0.02, 12.83, -5.34], ["Si", -0.01, 12.82, -2.7], ["Si", 0.01, 6.44, 2.71], ["Si", -0.01, 6.42, 5.31], ["Si", 1.61, 8.03, -1.23], ["Si", 1.61, 8.06, 1.4], ["Si", 3.19, 9.66, -5.33], ["Si", 3.19, 9.63, -2.65], ["Si", 3.21, 12.86, -5.34], ["Si", 3.21, 12.84, -2.74], ["Si", 3.21, 6.44, 2.7], ["Si", 4.83, 14.45, -6.66], ["Si", -8.04, 11.27, 1.35], ["Si", -6.41, 16.06, -5.31], ["Si", -6.45, 16.07, -2.69], ["Si", -6.42, 9.65, 2.8], ["Si", -6.4, 9.64, 5.34], ["Si", -4.89, 11.2, -1.18], ["Si", -4.78, 11.29, 1.45], ["Si", -3.19, 16.02, -5.31], ["Si", -3.14, 15.98, -2.73], ["Si", -3.21, 9.64, 2.73], ["Si", -3.21, 9.62, 5.33], ["Si", -1.62, 11.15, -1.32], ["Si", -1.6, 11.22, 1.38], ["Si", -0.01, 16.03, -5.33], ["Si", 0.0, 16.03, -2.71], ["Si", 0.05, 9.68, 2.7], ["Si", -0.02, 9.61, 5.33], ["Si", 1.6, 11.23, -1.32], ["Si", 3.21, 16.04, -5.33], ["Si", 3.2, 16.05, -2.71], ["Si", 3.18, 9.65, 2.72], ["Si", 3.22, 9.64, 5.33], ["Si", 4.83, 11.23, -1.36], ["Si", 4.75, 11.28, 1.3], ["Si", 4.83, 8.01, 6.62], ["Si", 6.45, 16.07, -2.71], ["Si", -6.39, 12.85, 2.72], ["Si", -6.4, 12.86, 5.34], ["Si", -4.81, 14.45, -1.32], ["Si", -4.78, 14.43, 1.36], ["Si", -4.79, 17.64, 1.31], ["Si", -4.79, 11.25, 6.67], ["Si", -4.8, 11.26, 9.26], ["Si", -3.21, 12.84, 2.71], ["Si", -3.2, 12.86, 5.33], ["Si", -1.6, 14.41, -1.34], ["Si", -1.57, 14.38, 1.32], ["Si", -1.62, 17.64, -1.37], ["Si", -1.57, 17.62, 1.28], ["Si", -1.62, 11.22, 6.65], ["Si", -1.6, 11.21, 9.27], ["Si", -0.03, 12.79, 2.72], ["Si", -0.02, 12.85, 5.34], ["Si", 1.6, 14.43, -1.41], ["Si", 1.59, 14.33, 1.24], ["Si", 1.63, 17.65, -1.4], ["Si", 1.64, 17.57, 1.22], ["Si", 1.59, 11.22, 6.64], ["Si", 3.2, 12.88, 5.31], ["Si", 4.87, 14.47, -1.41], ["Si", 4.87, 14.45, 1.19], ["Si", 4.83, 17.63, -1.38], ["Si", -1.63, 8.04, -6.78], ["Si", 4.85, 11.25, 6.64], ["Si", -1.61, 1.59, 1.31], ["Si", 6.45, 12.87, 2.64], ["Si", 0.03, 3.24, -2.63], ["Si", -4.8, 14.48, 6.65], ["Si", -4.78, 14.45, 9.29], ["Si", -3.21, 16.0, 2.65], ["Si", -3.15, 16.12, 5.31], ["Si", -3.21, 12.84, 10.62], ["Si", -8.0, 11.25, -6.7], ["Si", -1.64, 14.49, 6.66], ["Si", -8.05, 4.81, 1.34], ["Si", 0.0, 15.99, 2.59], ["Si", -0.05, 16.01, 5.28], ["Si", -6.45, 3.2, 2.62], ["Si", -4.83, 11.23, -6.94], ["Si", -4.79, 4.88, -1.33], ["Si", -4.82, 4.76, 1.35], ["Si", 3.23, 15.98, 2.6], ["Si", -3.17, 19.25, 2.61], ["Si", -9.53, 9.62, -2.72], ["Si", -9.63, 6.43, 2.68], ["Si", -9.62, 6.41, 5.31], ["Si", -8.05, 8.02, 1.38], ["Si", -6.38, 9.62, -5.4], ["Si", -6.5, 9.45, -2.91], ["W", -4.8, 14.44, 11.94], ["W", -3.14, 3.26, -0.08], ["W", -1.47, 4.91, -3.93], ["W", 0.02, 6.42, -8.03], ["W", -0.1, 6.69, -2.64], ["W", 0.0, 3.21, 0.03], ["W", -9.58, 9.65, 0.0], ["W", -8.04, 4.82, 3.96], ["W", -6.44, 6.36, 0.11], ["W", -4.87, 7.94, -4.08], ["W", -3.2, 9.59, -8.12], ["W", -3.48, 9.83, -5.42], ["W", -4.8, 4.86, 3.95], ["W", -3.49, 12.58, -5.35], ["W", -3.27, 6.39, 0.09], ["W", -1.64, 8.11, -4.29], ["W", -1.6, 8.22, -1.32], ["W", 0.06, 9.63, -8.02], ["W", 0.02, 12.84, -7.97], ["W", 0.06, 6.44, 0.12], ["W", 1.7, 8.04, -4.09], ["W", 3.22, 9.67, -8.02], ["W", 3.21, 12.86, -7.98], ["W", 3.22, 6.45, 0.07], ["W", -8.01, 11.28, -4.13], ["W", -7.64, 11.03, -1.43], ["W", -8.03, 8.02, 4.02], ["W", -6.34, 9.62, 0.32], ["W", -4.96, 11.2, -3.7], ["W", -4.8, 8.03, 4.04], ["W", -3.3, 9.67, 0.15], ["W", -1.6, 11.22, -4.01], ["W", -1.6, 8.02, 4.01], ["W", 0.06, 9.69, 0.13], ["W", 1.59, 11.22, -4.0], ["W", 1.85, 11.51, 1.41], ["W", 1.61, 8.01, 4.03], ["W", 3.2, 9.63, 0.0], ["W", 4.8, 11.23, -4.0], ["W", 4.82, 8.07, 3.98], ["W", -6.4, 12.91, 0.1], ["W", -4.82, 14.45, -3.94], ["W", -4.79, 17.65, -3.98], ["W", -4.67, 17.54, -1.34], ["W", -4.8, 11.27, 4.05], ["W", -3.2, 12.83, 0.01], ["W", -1.61, 14.41, -4.0], ["W", -1.59, 17.65, -4.01], ["W", -1.62, 11.22, 4.03], ["W", -0.05, 12.81, -0.05], ["W", 1.59, 14.44, -4.03], ["W", 1.59, 17.64, -4.01], ["W", 1.57, 11.21, 4.09], ["W", 1.75, 11.4, 9.23], ["W", 3.3, 12.9, -0.22], ["W", 3.34, 13.03, 2.67], ["W", 4.84, 14.45, -4.03], ["W", 3.23, 9.59, 7.94], ["W", 4.84, 11.26, 4.03], ["W", -4.77, 17.66, 3.92], ["W", -4.8, 14.47, 4.01], ["W", -3.16, 15.98, 0.02], ["W", -3.2, 12.84, 7.98], ["W", -1.61, 14.41, 3.97], ["W", 0.0, 16.01, -0.05], ["W", -0.05, 12.85, 7.95], ["W", 1.55, 14.46, 4.03], ["W", 3.2, 15.99, -0.08], ["W", -3.08, 6.63, -2.62], ["W", -3.19, 19.26, -0.03], ["W", -3.22, 16.07, 7.98], ["W", -1.61, 17.56, 3.85], ["W", -7.78, 8.2, -1.32], ["W", -0.04, 19.24, -0.06]]}, "notes_on_the_results": {"doubts": ["Above about 300 µΩ·cm, localisation and the functionals' too small gaps matter, so the true value may be far higher.", "The perfect crystal has few or slow carriers, which so few k-points sample poorly, so with few or weak defects the value may be off severalfold."]}, "run_times": ["relaxations with the learned potential PET-MAD, and not DFT, 4 runs (189 atoms): 30 to 39 s each on 4 vCPUs (AMD EPYC).", "PBEsol relaxation, in VASP, 8 runs (189 atoms): 219 to 2,890 s each on 32 vCPUs (AMD EPYC, Intel Xeon).", "r²SCAN single point with optical matrix elements, in VASP, 6 runs (189 atoms): 702 to 1,745 s each on 32 vCPUs (AMD EPYC, Intel Xeon).", "PBEsol single point with optical matrix elements, in VASP, 6 runs (189 atoms): 388 to 1,093 s each on 32 vCPUs (AMD EPYC, Intel Xeon).", "LDA single point with optical matrix elements, in VASP, 6 runs (189 atoms): 657 to 1,258 s each on 32 vCPUs (AMD EPYC, Intel Xeon)."]}